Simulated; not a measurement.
{"formula": "KZnNpS3", "space_group": "Cmcm", "property": "refractive index and optical absorption", "method": {"name": "r²SCAN+rVV10 by independent particles, moved to HSE06's gap, without excitons, local fields, phonons or spin–orbit coupling", "program": "dft", "known_error": "We have no test on magnets, and in our tests on 54 other crystals with direct gaps over 1.2 eV, it missed the refractive index measured below the gap by 3% on average."}, "notes": ["Spin–orbit coupling, which is left out, splits a partly filled f shell, and may change the gap and this spectrum markedly.", "The onsets share the error of HSE06's gap. We have no test on such magnets, and in our tests on four magnetic dioxides of actinides HSE06 missed the measured gap by 0.3 eV on average.", "Coordinates of k are in the reciprocal axes of the conventional cell.", "The remaining notes are on the crystal's structure and ground state.", "A partly filled 5f shell has several states in r²SCAN, and a calculation can end in one that is up to 0.1 eV per atom above the lowest, with another gap and another ranking of the magnetic orders.", "The ground state's moments on neptunium are the spins alone, without the orbital moments that spin–orbit coupling brings. The real moments on neptunium, and their order, may be quite different, or they may vanish.", "r²SCAN puts the filled 5f levels of neptunium too high and the empty ones too low, so the real gap may be much wider than r²SCAN's.", "With spin–orbit coupling a gap in r²SCAN+rVV10 is usually too narrow, so it needn't be nearer the real one than the gap without.", "r²SCAN+rVV10 can choose the wrong magnetic order, or give one to a crystal that really has none."], "caution": "The crystal's structure or ground state is in some doubt; see the notes after the results.", "values": {"refractive_index_at_long_wavelengths": 2.31, "electronic_permittivity": 5.35, "refractive_index_at_589_nm": 2.51, "refractive_index_at_589_nm_by_polarisation": {"along a": 2.82, "along b": 2.23, "along c": 2.48}, "birefringence_at_long_wavelengths": 0.383, "birefringence_at_589_nm": 0.591, "abbe_number": null, "onset_of_direct_absorption_at_1_per_μm_eV": 1.81, "onset_above_band_gap_eV": 0.12, "onset_of_direct_absorption_at_10_per_μm_eV": 2.49, "direct_absorption_at_589_nm_per_μm": 6.6, "efficiency_of_an_ideal_solar_cell_0.5_μm_thick_by_direct_absorption_percent": 24.7}, "structure": {"cell": {"a": 4.049, "b": 13.792, "c": 10.805}, "sites": [["K", "4c", 0, 0.2566, 0.25], ["Zn", "4c", 0, 0.5391, 0.25], ["Np", "4a", 0, 0, 0], ["S", "4c", 0, 0.9376, 0.25], ["S", "8f", 0, 0.371, 0.5716]], "relaxed_in": "r²SCAN+rVV10", "starting_structure": "a calculated one from the Alexandria database"}, "ground_state": {"method": "r²SCAN+rVV10", "program": "dft", "energy_above_hull_meV_per_atom": 41, "magnetic_order": "ferromagnetic", "kind_of_order_is_decided_in_this_method": false}, "notes_on_the_results": {"notes": ["Every transition is moved up by 1.00 eV, which makes the least direct gap 1.78 eV, as in HSE06. The band gap in HSE06 is 1.69 eV, and without phonons nothing is absorbed between the two.", "The transition across r²SCAN+rVV10's least direct gap, at the zone-boundary point k = (0, 1, 0), is allowed: its Kane energy 2|p|²/m is 1.04 eV, as a mean over polarisations (3.1 along a, 0.00 along b and 0.00 along c). That is summed over the 2 transitions within about 0.03 eV of the lowest.", "Some polarisation reaches 1 per μm at 1.79 eV, and at 2.51 eV all of them do, a spread of 0.72 eV. By axis, it is first reached at 1.79 eV along a, 2.51 eV along b and 2.39 eV along c.", "Up to 9 eV, the mean ε₂, smoothed by 0.1 eV, has peaks of 2.0 at 2.5 eV, 7.0 at 6.5 eV and 6.7 at 8.8 eV.", "Light of 589 nm lies above the direct gap, so the index there is the real part of a complex one, which we haven't tested and which can change fast with the wavelength. The mean index doesn't rise from 656 nm to 486, where it is 2.69 and 2.46, so it has no Abbe number.", "The mean indices, the absorption, its onsets and the efficiency are from n and k averaged over the three principal polarisations, whose permittivities are the eigenvalues of the complex tensor. The electronic permittivity is the mean of those eigenvalues in the static limit, and so needn't be the mean index squared. At 589 nm the three polarisations have indices of 2.23, 2.48 and 2.82, and coefficients 4πk/λ of 0.06, 0.19 and 19 per μm. Where the polarisations differ much, a real film or powder can be far from their mean, depending on its grains' size and orientation.", "Sunlight (AM1.5G) offers 22.7 mA/cm² above the band gap of 1.69 eV, of which a film 500 nm thick on a mirror, with no reflection at its front, absorbs 19.4 by direct transitions. With only the radiative loss of a perfect absorber with that gap, a film's efficiency would be 24.7%. That is as uncertain as the absorption near the edge.", "The shift exceeds the gap that it corrects, so the strength of the absorption near the edge is uncertain. Where that absorption is strong, the index is uncertain too, even at long wavelengths. In a magnet one shift for all transitions is crude, and those within an ion's own shell, which colour many such crystals, are missing. With Np, spin–orbit coupling could lower the edge by anything from almost nothing to about 1.2 eV, and no value from this spectrum is corrected for that. If p, d or f levels of Np form a band edge, spin–orbit coupling mixes them, which can shrink the spread between polarisations. r²SCAN+rVV10 misplaces the f levels of Np, so the transitions from or to them are unreliable.", "The remaining notes are on the crystal's structure and ground state.", "The magnetic order is undecided, since the lowest states are too close to rank with confidence.", "The gap depends on the order: in r²SCAN+rVV10 and on the same k-points, another state, with opposed spins and no net moment, has a gap that is 0.08 eV wider.", "A run with spin–orbit coupling can settle in several states, so it was started both afresh and from the saved density of a run without the coupling. The start from the density gives the values with the coupling, since it ended 173 meV per Np atom below the fresh start, which had no gap, or one under 0.05 eV. These starts can't rule out a still lower state. Each run that read the density was on the DFT code, and its time includes a repeat of the run that saved it."]}, "run_times": {"this_property": ["HSE06 single point with band energies, 2 runs (12 atoms, 24 k-points, bands at 4 k-points, spin-polarised): 3.1 to 7.6 min each on 16 vCPUs (Intel Xeon).", "PBEsol+U single point, 2 runs (12 atoms, 12 k-points, spin-polarised): 24 s to 1.9 min each on 4 vCPUs (Intel Xeon).", "PBEsol+U search for the lowest filling of the orbitals (12 atoms, 12 k-points, spin-polarised, light settings): 5.8 min on 4 vCPUs (Intel Xeon).", "r²SCAN+rVV10 single point with independent-particle optics, 2 runs (12 atoms, 144 k-points, spin-polarised): 97 s (1 k-point for the optics, 43 empty bands) and 9.1 min (80 empty bands, k·p interpolation between the k-points) on 16 vCPUs (Intel Xeon).", "Together these used 6.2 vCPU-hours."]}}